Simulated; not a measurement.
{"formula": "Li3Ni3Sn2", "space_group": "R3m", "property": "Bader charges", "method": {"name": "r²SCAN, with Bader's analysis of the density", "program": "our DFT code", "known_error": "In our tests on over 100 crystals, our DFT code's and VASP's mean charges of an element differed by 0.01 e in the median, and by about 0.3 e at most, in perchlorates, where our DFT code's match a calculation with all the electrons."}, "notes": ["Sites are numbered by element in the order of the structure's list, and are given only where an element's atoms differ by 0.05 e or more.", "A Bader charge is not an oxidation state: in a salt it's usually smaller, and in an alloy it also counts how the atoms share the space.", "Our own script averages the atoms' charges, and gives any maximum of the density on a bond between two like atoms of a non-metal or metalloid to those atoms.", "Electrons between the atoms, as in an electride, count as an atom's unless the density has a maximum there.", "The values leave out spin–orbit coupling."], "structure": {"cell": {"a": 4.257, "c": 20.88}, "sites": [["Li", "3a", 0, 0, 0], ["Li", "3a", 0, 0, 0.1265], ["Li", "3a", 0, 0, 0.5008], ["Ni", "3a", 0, 0, 0.3743], ["Ni", "3a", 0, 0, 0.6242], ["Ni", "3a", 0, 0, 0.8777], ["Sn", "3a", 0, 0, 0.2532], ["Sn", "3a", 0, 0, 0.748]], "relaxed_in": "r²SCAN", "starting_structure": "a calculated one from the Alexandria database"}, "values": {"mean_charges_e": {"Li": 0.84, "Ni": -0.59, "Sn": -0.38}, "charges_of_unlike_sites_e": {"Ni1": -0.69, "Ni2": -0.43, "Ni3": -0.65, "Sn1": -0.16, "Sn2": -0.59}, "mean_basin_volumes_Å3": {"Li": 3.3, "Ni": 17.1, "Sn": 24.1}}, "ground_state": {"method": "r²SCAN", "program": "our DFT code", "energy_above_hull_meV_per_atom": 15, "magnetic_order": "none"}, "run_times": {"this_property": ["Our DFT code, r²SCAN single point with Bader charges (8 atoms, 864 k-points): 50 s on 4 vCPUs (Intel Xeon)."]}}